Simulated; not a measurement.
{"formula": "K6SrI8", "space_group": "Fm-3m", "property": "relaxed structure and formation energy", "method": {"name": "r²SCAN+rVV10", "program": "our DFT code"}, "notes": ["A learned potential took the relaxation's first steps, and DFT finished it. No distortion of lower symmetry was looked for, except any that an order of spins or orbitals brings, so the crystal may be unstable against one.", "The values with spin–orbit coupling rest on a further run, with no atom moved. All the others leave it out. In our tests on six compounds, our DFT code and VASP differed by 0.01 eV per atom on average in the coupling's effect on the formation energy.", "The hull is built from a list of measured and predicted phases of these elements, in the same method. Most of those were relaxed by a learned potential and then loosely by DFT, which in a few left the potential's cell as it was.", "A label such as I1 counts that element's sites, in the structure's order.", "The formation energy is relative to bcc K, fcc Sr (ferromagnetic in r²SCAN+rVV10, unlike the real metal; the moments lower that metal by about 8 meV per Sr atom) and solid I₂.", "Our list of phases has no other structure of this formula, so none was compared.", "The gap of a halide in r²SCAN+rVV10 is typically 25 to 35% too narrow, by our tests.", "With spin–orbit coupling a gap in r²SCAN+rVV10 is usually too narrow, so it needn't be nearer the real one than the gap without."], "structure": {"cell": {"a": 13.969}, "sites": [["K", "24d", 0, 0.25, 0.25], ["Sr", "4a", 0, 0, 0], ["I", "8c", 0.25, 0.25, 0.25], ["I", "24e", 0.2358, 0, 0]], "relaxed_in": "r²SCAN+rVV10", "before_relaxation": {"source": "a calculated one from the Alexandria database", "space_group": "Fm-3m", "cell": {"a": 14.303}, "sites": [["K", "24d", 0, 0.25, 0.25], ["Sr", "4a", 0, 0, 0], ["I", "8c", 0.25, 0.25, 0.25], ["I", "24e", 0.2319, 0, 0]]}}, "values": {"formation_energy_eV_per_atom": -1.739, "energy_above_hull_meV_per_atom": 9, "cohesive_energy_eV_per_atom": 3.01, "band_gap_eV": 4.68, "gap_is_direct": true, "least_direct_gap_eV": 4.68, "density_g_per_cm3": 3.26, "volume_Å3_per_atom": 45.43, "magnetic_order": "none", "formation_energy_with_spin_orbit_eV_per_atom": -1.723, "band_gap_with_spin_orbit_eV": 4.36, "least_direct_gap_with_spin_orbit_eV": 4.36, "dimensions_of_bonding": 3, "is_polar": false, "nearest_neighbours_Å": {"Sr–I": 3.29, "K–I": 3.49}, "neighbours": {"K": "6 I (2 at 3.49 and 4 at 3.50 Å) [KI₆ octahedron, angles 83 to 97°]", "Sr": "6 I at 3.29 Å [SrI₆ octahedron]", "I1": "6 K at 3.49 Å", "I2": "1 Sr at 3.29 Å and 4 K at 3.50 Å"}, "lowest_mixture_of_other_formulas": [{"formula": "KI", "space_group": "Fm-3m", "share_of_atoms": 0.733, "formation_energy_eV_per_atom": -1.693, "structure_is_from": "the Materials Project"}, {"formula": "KSr2I5", "space_group": "P2_1/c", "share_of_atoms": 0.267, "formation_energy_eV_per_atom": -1.896, "structure_is_from": "the Materials Project"}], "energy_above_that_mixture_meV_per_atom": 9}, "notes_on_the_results": {"notes": ["The relaxed crystal is itself among the listed phases, one from Alexandria.", "No moments survive from a start with parallel spins.", "The band gap is direct, at Γ."], "on_the_method": {"known_error": "On compounds with a large volume per atom in our tests, it missed measured formation enthalpies by 0.06 eV per atom and volumes by 1.7% on average. Its competing phases and elements may have used any of our builds. Put on one zero, their energies agreed within 0.13 meV per atom in nine of ten, but about one magnetic run in fifty ended in another state."}}, "run_times": {"relaxation_and_ground_state": ["The learned potential PET-MAD, first guess at the structure, which DFT may not use (15 atoms): 11 s on 4 vCPUs (Intel Xeon).", "Our DFT code, r²SCAN+rVV10 single point, 2 runs (15 atoms): 9 s (2×2×2 k-mesh) and 21 s (16 k-points, spin-polarised) on 4 vCPUs (Intel Xeon).", "Our DFT code, r²SCAN+rVV10 relaxation (15 atoms, 16 k-points, 5 steps): 17 s on 4 vCPUs (Intel Xeon).", "Our DFT code, r²SCAN+rVV10 relaxation (15 atoms, 4×4×4 k-mesh, 2 steps): 8 s on 16 vCPUs (Intel Xeon).", "Our DFT code, r²SCAN+rVV10 single point with band energies (15 atoms, 16 k-points, bands at 22 k-points): 7 s on 16 vCPUs (Intel Xeon).", "Our DFT code, r²SCAN+rVV10 single point with band energies (15 atoms, 16 k-points, bands at 2 k-points): 10 s on 4 vCPUs (Intel Xeon).", "Our DFT code, r²SCAN+rVV10+SOC single point with band energies, 2 runs (15 atoms, 2×2×2 k-mesh): 6 s (with a search for the band edges over many further k-points) and 15 s (bands at 7 k-points) on 16 vCPUs.", "Together these used 14 vCPU-minutes."]}}